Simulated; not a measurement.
{"formula": "ErRu2Ge2", "space_group": "I4/mmm", "property": "Mössbauer parameters", "of": {"nucleus": "99Ru"}, "method": {"name": "r²SCAN", "program": "our DFT code", "known_error": "In our tests its isomer shifts missed 11 measured ones by 0.06 mm/s on average, of a range of 1.9."}, "notes": ["The parameters are for atoms at rest. Velocities are for the γ ray of 89.4 keV. The coupling is eQVzz, for the excited level's tabulated quadrupole moment Q of +231 mb (Stone, IAEA, INDC(NDS)-0833, 2021).", "The isomer shift is against Ru metal, from the density at the nucleus by a straight line that is fitted to the measured shifts of 11 sites. Four of those are complex ions, which we calculated in salts of our own choice. We haven't compared this nucleus's calculated couplings with measured ones. Any hyperfine field from the 4f moments of Er is left out.", "The remaining notes are on the crystal's structure and ground state.", "Er is calculated as trivalent, with its 4f electrons held in the core, so their moment and levels are left out. Its PAW file is pslibrary's, regenerated with an added f projector that was set by agreement with VASP."], "values": {"sites": {"Ru": {"isomer_shift_mm_per_s": -0.45, "quadrupole_coupling_mm_per_s": 0.35, "Vzz_1e21_V_per_m2": 4.49, "asymmetry": 0, "Vzz_axis": "along c"}}}, "structure": {"cell": {"a": 4.23, "c": 9.722}, "sites": [["Er", "2a", 0, 0, 0], ["Ru", "4d", 0, 0.5, 0.25], ["Ge", "4e", 0, 0, 0.3698]], "relaxed_in": "r²SCAN", "starting_structure": "a calculated one from the Materials Project"}, "ground_state": {"method": "r²SCAN", "program": "our DFT code", "energy_above_hull_meV_per_atom": 0, "magnetic_order_without_4f_moments": "none"}, "notes_on_the_results": {"notes": ["By Löwdin's projections, Ru's d orbitals hold 7.54 electrons, and dxy + dx²−y² − (dxz + dyz)/2 − dz² is −0.17, with z along the axis of Vzz. These counts move charge from anions to cations, so they compare only between sites with like neighbours, and to about 0.03 electron. A positive imbalance makes Vzz more positive, but uneven p orbitals, which aren't counted, often outweigh it."]}, "run_times": {"this_property": ["Our DFT code, r²SCAN single point with electric field gradients, 2 runs (5 atoms): 14 s (2,025 k-points) and 22 s (4,800 k-points) on 4 vCPUs (AMD EPYC).", "Our DFT code, r²SCAN single point (5 atoms, 1,125 k-points): 11 s on 4 vCPUs (AMD EPYC).", "Together these used 3.1 vCPU-minutes."]}}